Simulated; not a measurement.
{"formula": "Ti2Fe3Ir", "space_group": "P6_3/mmc", "property": "magnetocrystalline anisotropy and orbital moments", "method": {"name": "r²SCAN with spin–orbit coupling, in the projected form, by second variation, summed by tetrahedra, without the spins' canting", "program": "dft", "known_error": "On 20 ferromagnetic metals in our tests, given their measured structures and orders, it had the measured easy direction for 16 and the anisotropy constant within a factor of two for 10, but another order can reverse its sign. r²SCAN has no unique form for spins that can tilt. On 60 random magnets with small cells, in the DFT code but with smearing, older PAW data and coarser k-meshes, the spin–orbit part in its multicollinear form, which we trust less, differed from the projected form's by a median of 21%, and had the other sign for 6."}, "notes": ["The anisotropy field is 2K/M, the magnetic hardness is √(K/μ₀M²), and the bound on the energy product is for a coercivity as large as that field.", "With so heavy an element, second variation can be a third off a self-consistent result.", "The anisotropy is for 0 K, and includes the dipolar energy. We haven't tested the orbital moments against measurements.", "The remaining notes are on the crystal's structure and ground state.", "r²SCAN puts the magnetic metals Cr, Fe and Co too low in energy beside many of their compounds, so one that has been made can seem unstable, most of all where that element is among its competing phases.", "r²SCAN can give a metal moments that are too large, or that the real one lacks, and can choose the wrong order."], "values": {"anisotropy_constant_MJ_per_m3": 0.98, "anisotropy_energy_meV_per_magnetic_atom": 0.17, "easy_axis": "c", "direction_is_clear_of_the_k_point_error": true, "anisotropy_field_T": 3.3, "magnetic_hardness_parameter": 1.49, "bound_on_the_energy_product_kJ_per_m3": 111, "spin_magnetisation_T": 0.75, "orbital_moments_μB": {"spins along c": {"Ti": -0.076, "Fe": 0.074, "Ir": 0.095}, "spins along a": {"Ti": -0.064, "Fe": 0.096, "Ir": 0.027}}}, "structure": {"cell": {"a": 4.843, "c": 8.204}, "sites": [["Ti", "4f", "1/3", "2/3", 0.0578], ["Fe", "6h", 0.8288, 0.6576, 0.25], ["Ir", "2a", 0, 0, 0]], "relaxed_in": "r²SCAN", "starting_structure": "a calculated one from the Alexandria database"}, "ground_state": {"method": "r²SCAN", "program": "dft", "energy_above_hull_meV_per_atom": 94, "magnetic_order": "ferrimagnetic"}, "notes_on_the_results": {"notes": ["Spin–orbit coupling is added to the collinear state by second variation. In r²SCAN the spin moments within atomic spheres are Ti −0.96, Fe 2.58, Ir 0.38 μB. The magnetic atoms are taken to be those of Fe.", "The easy axis is c. Spins at right angles to it, along a, cost 0.170 meV per magnetic atom more, so K = 0.98 MJ/m³, to within about 0.24 from the k-points and how they are summed.", "In meV per magnetic atom, the energy along a less that along c is made of +0.323 from spin–orbit coupling in second variation with smearing, −0.083 from removing the smearing and −0.070 from the dipolar fields between the atoms (without a sample's shape). Half the change in each element's spin–orbit energy is Ti −0.051, Fe −0.213, Ir +0.572. That splits what two elements cause together equally between them, and would add up to the first part if second order were exact.", "Orbital moments are means over a site's atoms, projected on orthogonalised (Löwdin) atomic orbitals, in second variation, and positive where parallel to the atom's spin.", "The dipolar part is summed over the spin density of the run without spin–orbit coupling. It leaves out each atom's field on itself, taking an atom to be all the points that lie nearest to it.", "In its projected form, r²SCAN sees the spin density only along the direction that is being tested, so a tilt of the spins away from that direction has no exchange field. Symmetry lets the spins cant when they lie along some of these directions. The projected form leaves out the energy of that canting, which can exceed the whole anisotropy, and reverse its sign.", "The finest k-mesh has 8,640 points. The directions' energies are summed on it by tetrahedra, which have no smearing but converge more slowly with the k-mesh. The density, the spin and orbital moments and the elements' shares have a Gaussian smearing of 0.1 eV. The PAW data and the cutoff, of 627 eV, are the defaults of the DFT code."]}, "run_times": {"this_property": ["r²SCAN single point (12 atoms, 320 k-points, spin-polarised): 69 s on 4 vCPUs (Intel Xeon).", "NumPy and SciPy, dipolar sum over the spin density: 17 s on 4 vCPUs (Intel Xeon).", "r²SCAN single point with force-theorem magnetic anisotropy, continued from the converged state, 2 runs (12 atoms, 320 k-points, spin-polarised): 11 min (2,560-point k-mesh for the non-self-consistent bands) and 21 min (8,640-point k-mesh for the non-self-consistent bands) on 4 vCPUs (Intel Xeon).", "Together these used 2.2 vCPU-hours."]}}